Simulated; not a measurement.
{"formula": "Ag5SiS4", "space_group": "Pmmn", "property": "plasma frequency and Fermi velocity", "method": {"name": "r²SCAN", "program": "The DFT code and BoltzTraP2 26.3.1", "known_error": "In our tests on 28 metals, its plasma frequencies missed the measured ones by 13% in the median and were mostly too high, most of all in the magnets Fe and FeSn, at 1.7 and 2.6 times the measured."}, "notes": ["BoltzTraP2 interpolated the bands from 96 irreducible k-points. The sums over the Fermi surface are at 300 K, without spin–orbit coupling. The plasma frequency is Drude's, unscreened. All electrons are taken to have one mean free path λ, which isn't calculated. Correlations that make electrons heavier are left out."], "values": {"plasma_frequency_eV": 2.08, "rms_fermi_velocity_1e5_m_per_s": 3.92, "resistivity_times_mean_free_path_1e-16_ohm_m2": 46.4, "lowest_plasma_frequency_eV": 1.13, "highest_plasma_frequency_eV": 2.92, "resistivity_times_mean_free_path_along_best_axis_1e-16_ohm_m2": 25.0, "resistivity_times_mean_free_path_along_worst_axis_1e-16_ohm_m2": 144}, "structure": {"origin_choice": 2, "cell": {"a": 7.422, "b": 10.128, "c": 5.772}, "sites": [["Ag", "2a", 0.25, 0.25, 0.1423], ["Ag", "8g", 0.0571, 0.1069, 0.7926], ["Si", "2b", 0.25, 0.75, 0.7486], ["S", "4e", 0.25, 0.5799, 0.9717], ["S", "4f", 0.5032, 0.25, 0.4405]], "relaxed_in": "r²SCAN", "starting_structure": "a calculated one from the Alexandria database"}, "ground_state": {"method": "r²SCAN", "program": "dft", "energy_above_hull_meV_per_atom": 104, "magnetic_order": "none"}, "notes_on_the_results": {"notes": ["The plasma frequency is 2.92 eV along b, 1.78 along c and 1.13 along a, with a root mean square of 2.08. On their own k-mesh, these sums have 0.23 states per eV and atom at the Fermi level.", "The resistivity times λ is 25.0 × 10⁻¹⁶ Ω m² along b, 56.6 along c and 144 along a, with a harmonic mean of 46.4."]}, "run_times": {"this_property": ["r²SCAN single point with band energies, 3 runs (20 atoms, 120 k-points): from 26 s (bands at 96 k-points) to 87 s (bands at 320 k-points) on 16 vCPUs (Intel Xeon), summing to 2.3 min.", "BoltzTraP2, band interpolation and Boltzmann transport, 2 runs (20 atoms, 2 bands): 2 s (42 irreducible k-points) and 2 s (96 irreducible k-points) on 4 vCPUs (Intel Xeon).", "Together these used 38 vCPU-minutes."]}}